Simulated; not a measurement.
{"formula": "Ba3Nb2VO9", "space_group": "P-3m1", "property": "band gap and magnetic moments under pressure", "method": {"name": "r²SCAN+U (U = 1 eV on V), from cells of slightly less and more volume with the shape and atoms relaxed, at 0 K", "program": "dft", "known_error": "In our tests of r²SCAN on nine mostly stiff crystals without moments, the gap's dE/d ln V was on average 1.0 eV from the measured one and its dE/dP 7 meV per GPa, though a soft crystal's error per GPa can be many times that, and those tests say nothing of a magnet's slopes."}, "notes": ["The remaining notes are on the crystal's structure and ground state.", "In our tests on oxides, the gap in r²SCAN with a U missed measured ones by 0.5 eV on average, and was about as often too wide as too narrow.", "r²SCAN+U can choose the wrong magnetic order, or give one to a crystal that really has none."], "caution": "The crystal's structure or ground state is in some doubt; see the notes after the results.", "values": {"gap_slope_with_pressure_meV_per_GPa": -33.6, "gap_slope_with_log_volume_eV": 4.91, "least_direct_gap_slope_with_log_volume_eV": 4.41, "log_moment_slope_with_log_volume": 0.47, "hydrostatic_bulk_modulus_GPa": 146}, "structure": {"cell": {"a": 5.777, "c": 7.09}, "sites": [["Ba", "1a", 0, 0, 0], ["Ba", "2d", "1/3", "2/3", 0.3345], ["Nb", "2d", "1/3", "2/3", 0.8228], ["V", "1b", 0, 0, 0.5], ["O", "3e", 0.5, 0, 0], ["O", "6i", 0.171, 0.829, 0.6732]], "relaxed_in": "r²SCAN+U (U = 1 eV on V)", "starting_structure": "a calculated one from the Alexandria database"}, "ground_state": {"method": "r²SCAN+U", "program": "dft", "energy_above_hull_meV_per_atom": 0, "band_gap_eV": 0.83, "magnetic_order": "antiferromagnetic"}, "notes_on_the_results": {"notes": ["With 2% less and more volume (steps of 0.02 in ln V), and the shape and atoms relaxed, in the same magnetic order, the pressure changes by +3.07 and −2.78 GPa, which is a bulk modulus of 146 GPa. Each 1% of volume changes a by 0.33% and c by 0.33%.", "The r²SCAN+U gap changes by −96 meV when squeezed and by +101 meV when stretched, so dE/d ln V is 4.91 eV and dE/dP is −33.6 meV per GPa.", "The least direct gap changes by −86 meV when squeezed and by +91 meV when stretched, so its dE/d ln V is 4.41 eV and its dE/dP is −30.1 meV per GPa.", "The integral of the spin density's size, which is 0.19 μB per atom, changes by −0.98% when squeezed and by +0.89% when stretched, so d ln m/d ln V is 0.47.", "The remaining notes are on the crystal's structure and ground state.", "A non-collinear magnetic order, of which none was calculated, is likely to be lower."]}, "run_times": {"this_property": ["r²SCAN+U relaxation in a fixed cell, 7 runs (30 atoms, 96 k-points, spin-polarised): from 25 s (2 steps) to 42 s (4 steps) on 16 vCPUs (AMD EPYC), summing to 4.0 min.", "r²SCAN+U single point with band energies, 3 runs (30 atoms, 96 k-points, bands at 33 k-points, spin-polarised): 22 to 27 s each on 16 vCPUs (AMD EPYC), summing to 72 s.", "Together these used 83 vCPU-minutes."]}}